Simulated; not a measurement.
{"material": "amorphous SiO₂/largely crystalline HfO₂ with an oxide layer of 50% Ac and 50% Zr", "family": "dipole layers between amorphous silica and largely crystalline hafnia", "design": {"dopant": "Zr", "codopant": "Ac", "share": 50}, "added_cations_1e14_per_cm2": {"Ac": 3.63, "Zr": 3.63}, "method": "Learned potentials made this structure. NEP89 quenched the two films, and PET-MAD relaxed them, and then, with every mass set to 25 u, melted the middle of the stack at 5000 K, held it at 3200 K for 4.5 ps, cooled it to 1400 K in 9 ps and then to 100 K, and relaxed it. r²SCAN at 500 eV (PAW, Γ point, dipole correction) then relaxed it for up to 12 steps, towards 0.12 eV/Å. Atoms tagged 0 stayed where the potentials put them, and those tagged 2 moved as one body. The undoped stacks' and crystalline oxides' values were calculated beforehand in the DFT code, with the same PAW files. A threshold shift is the vacuum step of a blank, which is the same stack with a layer of HfO₂, less this stack's.", "check_against_measurements": "This method missed its check: for six elements, differences between mean shifts were 0.32 V off, where 0.25 was allowed and predicting no change gives 0.44. That supports a large change's direction, and not its size. The other quantities are unchecked. No measured shift was compared for Ac. No measured shift was compared for Zr.", "limits": "There is no silicon channel, gate metal or fixed charge, and the layer was put at the interface by hand. The potentials have no explicit long-range electrostatics. PET-MAD's energies favour large dipoles more than r²SCAN's do, so it probably exaggerates differences between layers. The slab's free faces can set its gap. The melt's height is fixed by an assumed volume for each oxide, which the added thickness mostly repeats.", "note": "This is one small glass. Its step scatters from glass to glass by 0.6 to 1.2 V, depending on the layer, so only the mean of many is a prediction. A state's shares are as the DFT code divides it among the atoms, and another division would give other shares.", "zero_of_the_shifts": "The blank only adds HfO₂ to HfO₂, which should shift nothing, yet its vacuum step lies 0.26 ± 0.05 V from that of the stack with no layer, for an unknown cause. So the zero of these shifts is unsure by about that much, and those from the blank were mostly more negative than the measured ones.", "threshold_shift_of_all_cells_V": {"mean": -0.488, "standard_error": 0.071, "cells": 126, "mean_from_the_stack_with_no_layer": -0.225}, "r2SCAN": {"vacuum_step_hafnia_less_silica_eV": -0.836, "slab_gap_eV": 4.327, "highest_filled_state_shares": {"O": 0.95, "Si": 0.0, "Hf": 0.04, "Ac": 0.0, "Zr": 0.01}, "lowest_empty_state_shares": {"O": 0.39, "Si": 0.0, "Hf": 0.6, "Ac": 0.0, "Zr": 0.0}, "threshold_shift_V": 0.062, "largest_force_left_eV_per_angstrom": 0.12, "dopants": {"Ac": {"effective_coordination_number": 5.88, "oxygen_bond_angstrom": 2.543, "share_of_its_oxygens_on_Si": 0.41, "share_of_its_oxygens_on_Hf": 0.59}, "Zr": {"effective_coordination_number": 5.28, "oxygen_bond_angstrom": 2.078, "share_of_its_oxygens_on_Si": 0.36, "share_of_its_oxygens_on_Hf": 0.59}}, "Si_O_Si_bridges": 42, "oxygens_on_one_Si": 12, "O_O_bonds": 0}, "structure_from_the_learned_potentials": {"cell_angstrom": [10.5, 10.5, 30.0], "elements": "O O O O O O Si O O O O Si O Si O O O O O O Si Si O O O Si O O Si Si O O Si O O O Si Si O O O Si O Si O Si O O O O O Si Si Si O O Si Si O Si O Si O Si O O O Si O O O Si O O O Hf O O O Hf Hf Hf O O O Hf Hf O O O O O O O O O O O Hf O O Hf O Hf O Hf O O Hf Hf O O Hf O O Hf Hf Hf O O O O O Hf Hf Hf O O O O O O Hf O O O Hf Hf O O Hf Hf O O Ac O Zr O O Zr Ac O O Zr Ac O O O Zr O O Ac O O O O", "tags": "1000110101101101010001000110101111010011010010111001100011011011001000101211222212112122121222211111122121122121211221122221211112122112111222121111111111111111111111", "positions_angstrom": [[9.88, 9.19, 12.246], [0.661, 9.747, 8.388], [6.392, 0.08, 6.123], [7.056, 6.276, 8.013], [1.742, 9.181, 10.82], [6.616, 4.448, 9.972], [3.548, 4.322, 8.635], [9.384, 1.544, 12.135], [1.014, 5.761, 5.765], [4.818, 7.422, 15.092], [4.186, 8.599, 17.217], [2.032, 4.522, 6.064], [4.566, 6.635, 12.259], [6.858, 9.321, 10.159], [0.21, 8.219, 6.27], [8.729, 2.237, 9.703], [8.786, 9.761, 7.113], [3.68, 5.427, 9.824], [6.623, 9.384, 8.537], [3.448, 2.837, 9.282], [7.683, 5.137, 8.944], [8.762, 6.962, 14.627], [4.848, 4.446, 7.666], [6.923, 8.059, 6.188], [3.56, 4.6, 5.412], [10.3, 6.042, 9.726], [4.783, 4.053, 11.786], [0.083, 6.417, 8.176], [1.561, 10.253, 9.627], [8.781, 2.547, 8.137], [7.901, 8.152, 10.648], [2.45, 5.239, 12.114], [3.735, 7.282, 16.351], [7.777, 5.898, 15.332], [0.452, 0.403, 6.01], [0.734, 0.993, 10.281], [10.4, 6.648, 6.566], [6.131, 1.59, 6.69], [0.681, 4.779, 10.252], [3.966, 5.848, 17.111], [1.228, 3.154, 5.615], [1.045, 4.426, 11.799], [7.602, 1.926, 7.25], [0.953, 1.858, 6.576], [10.397, 7.216, 10.848], [5.069, 4.354, 6.059], [8.757, 5.698, 9.976], [5.501, 9.182, 11.002], [6.914, 2.418, 11.637], [2.431, 1.623, 7.186], [10.278, 2.245, 7.63], [0.506, 1.442, 11.819], [8.145, 1.585, 11.04], [3.51, 1.493, 8.378], [5.62, 2.829, 5.738], [5.017, 1.381, 7.844], [9.12, 7.857, 11.666], [6.425, 3.977, 11.541], [8.871, 6.285, 6.08], [3.934, 5.403, 11.434], [1.153, 0.321, 12.809], [7.275, 6.494, 6.421], [8.585, 7.128, 13.011], [1.039, 9.255, 12.293], [2.263, 4.556, 7.676], [8.531, 4.134, 8.005], [7.64, 0.133, 10.675], [10.399, 9.663, 6.942], [6.222, 5.468, 5.666], [3.064, 0.186, 9.187], [1.646, 8.084, 13.175], [7.186, 9.444, 7.002], [6.852, 3.99, 17.783], [4.071, 10.23, 24.576], [2.224, 7.439, 15.794], [6.003, 2.174, 16.888], [9.307, 2.583, 22.574], [7.567, 7.79, 24.53], [7.573, 10.232, 24.578], [5.818, 3.831, 24.158], [5.902, 2.495, 20.498], [7.57, 1.172, 23.053], [10.455, 10.392, 16.789], [6.688, 0.214, 16.29], [4.069, 2.537, 24.525], [0.442, 0.503, 18.629], [4.073, 6.417, 23.052], [9.32, 0.053, 22.764], [4.332, 9.169, 20.117], [4.068, 4.98, 24.584], [2.298, 6.815, 19.0], [2.313, 2.577, 22.573], [0.573, 4.976, 24.588], [9.315, 7.831, 22.572], [5.822, 0.054, 22.761], [0.57, 6.936, 20.857], [0.931, 2.916, 16.061], [9.387, 4.31, 18.93], [3.856, 0.238, 18.766], [7.588, 6.582, 20.944], [7.435, 9.084, 20.216], [5.823, 9.082, 24.15], [5.816, 2.58, 22.57], [4.001, 5.573, 19.176], [7.568, 4.981, 24.588], [0.612, 5.415, 19.289], [0.784, 5.35, 17.262], [0.563, 2.534, 24.528], [9.317, 3.831, 24.162], [5.909, 7.954, 20.491], [5.822, 5.301, 22.768], [3.984, 1.383, 20.845], [7.57, 6.42, 23.058], [3.996, 6.726, 20.909], [10.152, 9.325, 19.395], [2.324, 9.079, 24.151], [0.574, 6.414, 23.055], [2.346, 2.755, 20.41], [7.622, 1.458, 20.975], [2.329, 7.826, 22.566], [7.563, 2.538, 24.531], [4.077, 7.787, 24.524], [9.322, 5.304, 22.776], [2.448, 8.158, 20.432], [4.07, 1.168, 23.05], [9.124, 8.055, 20.45], [4.499, 3.273, 16.198], [4.256, 0.644, 16.826], [2.108, 9.603, 19.046], [0.579, 7.785, 24.522], [4.399, 3.931, 20.272], [2.322, 5.299, 22.765], [9.321, 9.083, 24.156], [2.399, 4.223, 18.829], [7.403, 3.911, 20.521], [0.571, 10.226, 24.581], [7.581, 5.31, 19.155], [5.073, 9.679, 15.664], [0.614, 1.412, 20.801], [2.318, 0.051, 22.762], [0.569, 1.166, 23.055], [2.319, 3.83, 24.158], [9.43, 1.767, 18.668], [5.823, 7.829, 22.566], [0.23, 8.029, 17.049], [7.538, 2.533, 15.551], [9.288, 2.718, 20.404], [3.996, 9.808, 13.986], [2.795, 4.959, 14.842], [5.052, 8.61, 12.871], [5.603, 5.003, 14.652], [5.855, 6.502, 19.021], [2.31, 1.607, 18.708], [1.53, 6.257, 14.033], [9.32, 3.966, 16.356], [0.662, 3.963, 20.692], [10.266, 6.412, 15.048], [9.215, 6.772, 18.832], [2.423, 3.971, 16.58], [7.017, 4.753, 12.779], [6.536, 9.277, 13.985], [8.536, 0.166, 14.886], [5.63, 1.475, 18.798], [1.244, 2.847, 12.001], [8.845, 8.387, 15.416], [0.184, 5.04, 12.986]]}, "structure_after_r2SCAN": {"cell_angstrom": [10.5, 10.5, 30.0], "elements": "O O O O O O Si O O O O Si O Si O O O O O O Si Si O O O Si O O Si Si O O Si O O O Si Si O O O Si O Si O Si O O O O O Si Si Si O O Si Si O Si O Si O Si O O O Si O O O Si O O O Hf O O O Hf Hf Hf O O O Hf Hf O O O O O O O O O O O Hf O O Hf O Hf O Hf O O Hf Hf O O Hf O O Hf Hf Hf O O O O O Hf Hf Hf O O O O O O Hf O O O Hf Hf O O Hf Hf O O Ac O Zr O O Zr Ac O O Zr Ac O O O Zr O O Ac O O O O", "tags": "1000110101101101010001000110101111010011010010111001100011011011001000101211222212112122121222211111122121122121211221122221211112122112111222121111111111111111111111", "positions_angstrom": [[9.858, 9.231, 12.219], [0.661, 9.747, 8.388], [6.392, 0.08, 6.123], [7.056, 6.276, 8.013], [1.718, 9.199, 10.8], [6.591, 4.399, 9.886], [3.548, 4.322, 8.635], [9.401, 1.632, 12.103], [1.014, 5.761, 5.765], [5.112, 7.494, 14.788], [4.575, 8.64, 16.966], [2.032, 4.522, 6.064], [4.639, 6.73, 12.099], [6.888, 9.357, 10.146], [0.21, 8.219, 6.27], [8.762, 2.293, 9.704], [8.786, 9.761, 7.113], [3.698, 5.442, 9.788], [6.623, 9.384, 8.537], [3.448, 2.837, 9.282], [7.683, 5.137, 8.944], [8.894, 7.103, 14.622], [4.848, 4.446, 7.666], [6.923, 8.059, 6.188], [3.56, 4.6, 5.412], [10.285, 6.054, 9.733], [4.835, 4.114, 11.784], [0.083, 6.417, 8.176], [1.558, 10.269, 9.615], [8.781, 2.547, 8.137], [7.84, 8.131, 10.678], [2.488, 5.316, 12.045], [4.092, 7.364, 16.079], [7.965, 6.016, 15.363], [0.452, 0.403, 6.01], [0.738, 1.024, 10.244], [10.4, 6.648, 6.566], [6.131, 1.59, 6.69], [0.662, 4.806, 10.284], [4.353, 5.932, 16.81], [1.228, 3.154, 5.615], [1.098, 4.452, 11.814], [7.602, 1.926, 7.25], [0.953, 1.858, 6.576], [10.369, 7.257, 10.821], [5.069, 4.354, 6.059], [8.744, 5.701, 9.979], [5.515, 9.36, 10.945], [6.835, 2.324, 11.517], [2.431, 1.623, 7.186], [10.278, 2.245, 7.63], [0.53, 1.494, 11.774], [8.16, 1.587, 10.997], [3.51, 1.493, 8.378], [5.62, 2.829, 5.738], [5.017, 1.381, 7.844], [9.098, 7.881, 11.661], [6.45, 3.924, 11.45], [8.871, 6.285, 6.08], [3.99, 5.461, 11.39], [1.122, 0.361, 12.782], [7.275, 6.494, 6.421], [8.607, 7.145, 13.01], [1.019, 9.293, 12.265], [2.263, 4.556, 7.676], [8.531, 4.134, 8.005], [7.819, 0.104, 10.576], [10.399, 9.663, 6.942], [6.222, 5.468, 5.666], [3.064, 0.186, 9.187], [1.653, 8.152, 13.148], [7.186, 9.444, 7.002], [6.675, 4.001, 18.174], [4.377, 10.571, 24.195], [2.562, 7.518, 15.576], [6.214, 2.27, 16.769], [9.613, 2.924, 22.194], [7.873, 8.13, 24.15], [7.879, 10.573, 24.198], [6.124, 4.172, 23.778], [6.268, 2.932, 20.044], [7.876, 1.513, 22.673], [10.735, 10.631, 16.422], [6.954, 0.424, 16.093], [4.374, 2.878, 24.145], [0.748, 0.836, 18.21], [4.379, 6.758, 22.672], [9.626, 0.394, 22.384], [4.585, 9.448, 19.864], [4.373, 5.321, 24.203], [2.607, 7.033, 18.614], [2.619, 2.918, 22.193], [0.879, 5.318, 24.208], [9.621, 8.172, 22.192], [6.128, 0.395, 22.381], [0.89, 7.246, 20.488], [1.274, 2.908, 15.857], [9.591, 4.586, 18.5], [4.113, 0.54, 18.629], [7.89, 6.928, 20.584], [7.725, 9.375, 19.768], [6.128, 9.423, 23.77], [6.122, 2.921, 22.19], [4.34, 5.776, 18.876], [7.874, 5.322, 24.207], [0.881, 5.681, 18.898], [1.115, 5.44, 16.9], [0.869, 2.876, 24.148], [9.623, 4.172, 23.782], [6.2, 8.271, 20.098], [6.128, 5.642, 22.388], [4.214, 1.68, 20.491], [7.876, 6.761, 22.678], [4.299, 7.007, 20.54], [10.44, 9.685, 19.044], [2.63, 9.42, 23.771], [0.88, 6.755, 22.675], [2.633, 3.069, 20.081], [7.937, 1.807, 20.584], [2.635, 8.167, 22.186], [7.868, 2.879, 24.151], [4.383, 8.128, 24.143], [9.627, 5.645, 22.396], [2.726, 8.385, 20.046], [4.376, 1.509, 22.67], [9.432, 8.4, 20.07], [4.722, 3.349, 16.051], [4.524, 0.79, 16.655], [2.382, 9.851, 18.678], [0.884, 8.126, 24.142], [4.588, 4.217, 20.118], [2.627, 5.64, 22.385], [9.627, 9.424, 23.776], [2.709, 4.484, 18.543], [7.853, 4.309, 20.42], [0.877, 10.567, 24.201], [7.875, 5.592, 18.956], [5.341, 9.845, 15.502], [0.897, 1.729, 20.444], [2.624, 0.392, 22.382], [0.875, 1.508, 22.675], [2.625, 4.171, 23.778], [9.747, 2.085, 18.26], [6.128, 8.17, 22.186], [0.579, 8.312, 16.779], [7.604, 2.94, 15.478], [9.592, 3.005, 20.037], [4.12, 9.884, 13.909], [3.046, 5.004, 14.648], [5.166, 8.687, 12.807], [5.858, 5.004, 14.524], [6.17, 6.769, 18.696], [2.593, 1.931, 18.356], [1.722, 6.304, 13.988], [9.718, 4.097, 15.975], [0.9, 4.287, 20.316], [10.434, 6.604, 14.939], [9.572, 7.058, 18.532], [2.734, 3.996, 16.394], [7.224, 4.667, 12.593], [6.697, 9.474, 13.806], [8.769, 0.309, 14.664], [5.96, 1.516, 18.648], [1.314, 2.868, 11.959], [8.976, 8.553, 15.333], [0.296, 4.992, 13.075]]}, "run_times": ["melt and quench of 2 cells with the learned potential PET-MAD, 64 runs (166 atoms): 3,029 to 5,940 s each on 4 vCPUs (AMD EPYC, Intel Xeon).", "r²SCAN relaxation, 128 runs (166 atoms): 300 to 3,095 s each on 16 vCPUs (AMD EPYC, Intel Xeon).", "HSE06 single point, 4 runs (166 atoms): 790 to 1,558 s each on 16 vCPUs (AMD EPYC, Intel Xeon)."]}